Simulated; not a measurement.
{"title": "Dissociative adsorption, on bare α-quartz SiO₂(0001), closed by siloxane bridges: GaMe₃ dissociates at its bond to Me", "sort": "dissociative adsorption", "process": "Steps of this sort occur in chemical vapour and atomic layer deposition. These molecules and this surface are one of many combinations that were calculated for comparison, and need not be a working process.", "equation": "GaMe₃ → GaMe₂* + Me*", "notation": "A star marks what is bound to the surface. Me is methyl.", "surface": "bare α-quartz SiO₂(0001), closed by siloxane bridges", "molecules": ["GaMe₃, trimethylgallium (TMGa)"], "series": [{"series": "on several surfaces: GaMe₃ dissociates at its bond to Me", "what_changes": "the surface", "here": "bare α-quartz SiO₂(0001), closed by siloxane bridges"}, {"series": "on bare α-quartz SiO₂(0001), closed by siloxane bridges: MMe₃ dissociates at its bond to Me", "what_changes": "the central atom M", "here": "Ga"}], "method": {"slab": "The slab was cut from the bulk crystal, with five planes of Si. Its lowest layers are held at the bulk's places, and their cut bonds are capped with OH. Its top was annealed with the learned potential PET-MAD-S 1.6, and r²SCAN+rVV10 then chose among several forms. The cell has r²SCAN+rVV10's own lattice constants. Its highest filled level lies at its back. For this record DFT relaxed all but the 56 held atoms of the slab's 126 (Si₃₅H₁₄O₇₇), in a periodic cell of 12.88 by 12.88 Å at 120° (1.44 nm²) that is 25 Å high. Any DFT that went into making the slab beforehand, as for its lattice constants, was done in our DFT code, another plane-wave PAW code.", "dft": "Plane-wave PAW DFT in VASP 6.6.1, with a cutoff of 500 eV, the Γ point alone, Gaussian smearing of 0.01 eV and a dipole correction. Each gas is one molecule in a box, at the same cutoff. The PAW datasets are VASP's C_GW_new, Ga_d, H_GW, O_GW_new and Si, whose projectors are applied in real space on slabs. Structures were converged on r²SCAN+rVV10's own forces, to 0.03 eV/Å unless a doubt says otherwise, by our optimiser, in which a learned potential only chooses the next point. Each energy is then a single point from a fresh start, with its total moment held at a whole number. Where a closed shell on a slab had orbitals that polarise easily, or a narrow gap, a start with opposed moments was tried too, and a triplet if that won, if the gap was narrow or, in r²SCAN+rVV10, if one atom had filled and empty levels close together. A molecule with a small gap was tried at other total moments. Other methods began from r²SCAN+rVV10's moments, and on a slab kept an open shell's total. The lowest state is given, and that search can miss a lower one. The values in HSE06-D3(BJ), rev-vdW-DF2 and RPBE are such single points on r²SCAN+rVV10's structures, and not those methods' own minima or saddles. RPBE has no dispersion term, so can put a state that dispersion binds, as it does a large adsorbed molecule, far too high. Short launches in RPBE start each run, seed its spins, and print the charges of r²SCAN+rVV10's orbitals, which they then hold still. Their energies and forces, of which VASP can warn, aren't used.", "search": "Paths were searched with the potential PET-MAD (PET-MAD-S 1.6, learned from r²SCAN without spin), with D3(BJ) added. From 4 choices of reacting atoms it relaxed 241 poses with the bonds half made, tried to climb from 32 of them to saddles, and drove the bonds from 20 other starts, and found 10 paths, repeats included. A second learned potential made 130 further searches for saddles and relaxed 200 poses of the adsorbed gas. 3 of the lowest paths were then tried in DFT. The record gives one that runs downhill from the gas if there is one, and otherwise the lowest, preferring those without side reactions. Each saddle has a negative curvature in DFT, and was followed down on both sides. A lower path, or another reaction altogether, may exist. Any barrier between the gas and the path's start wasn't searched for in DFT.", "clusters": "A value “on a cluster” is the slab's in HSE06-D3(BJ), plus the named method's less HSE06-D3(BJ)'s on C3H17GaO10Si4, which is cut from each structure around the reacting atoms, with H on its 8 cut bonds. A gas is its own cluster. Those runs are PySCF's, all-electron and scalar-relativistic (X2C), with density fitting and no counterpoise correction. The functionals are in x2c-TZVPPall with added diffuse functions, and the VV10 and rVV10 terms are evaluated on densities that were converged without them. Whatever the cluster leaves out, such as most of a molecule's binding by dispersion, stays the hybrid's. As a test of the cut, the change from r²SCAN+rVV10 to HSE06-D3(BJ) in the barrier differs by 0.00 eV between cluster and slab, or 0% of that value. In six other cases, ωB97M-V's values on a cluster lay a mean 0.07 eV (6%) from its values on the whole slab in our DFT code, mostly binding more, and 0.19 eV (25%) for one adsorption.", "zero_point_terms": "They are harmonic, from the vibrations of 19 atoms at and around the reacting bonds, with all the others held. Each is for r²SCAN+rVV10's own states, and needn't suit a method whose value is between others. DFT's are from central differences of 0.03 Å, which soften the turning of an X–H, so that a free H₂'s or HF's reads up to about 200i cm⁻¹. "}, "known_errors": ["This sort of step missed our check against measurements. Against 2 measured activation energies of water's and methanol's sticking on Si(001), with zero-point terms added, r²SCAN+rVV10 was off by 0.45 eV on average (123% of their mean size), and too low in each. On the same structures the error was 0.27 eV (74%) in HSE06-D3(BJ), 0.33 eV (92%) in rev-vdW-DF2, 0.15 eV (40%) in RPBE. An apparent activation energy of sticking is only a rough measure of the saddle's energy from the gas. No precursor was checked. These checks, and any counts of repeated searches, are from calculations in our DFT code, another code. On our DFT code's structures for 81 cases, VASP's barriers and energies differed from that code's by a mean 0.016 eV in r²SCAN+rVV10 (1.4% of their mean size), by 0.009 eV or less in HSE06-D3(BJ) and RPBE (under 1%), and by 0.031 eV in rev-vdW-DF2 (3%). In the 38 quickest of 64 cases that were repeated whole, r²SCAN+rVV10's values differed by a median 0.013 eV (1%). But three of those searches ended with another path or site, and had values up to fourfold, or 1.5 eV, apart.", "In 97 random steps of this kind, searched with one potential, a second search with twice the tries found a path more than 0.1 eV lower, or one with no barrier, in 16, where barriers averaged 0.9 eV. Three slower ones hadn't ended, and neither search can find a mechanism that wasn't among its routes.", "In our DFT code, a finer k-mesh moved barriers and reaction energies by under 0.01 eV on average (under 1%), and by 0.17 eV at most.", "Energies are electronic ones, extrapolated to no smearing, with no zero-point, thermal or entropy terms and no spin–orbit coupling. They hold for this slab and coverage, and the slab's size wasn't varied for this case."], "doubts": ["This face is a dense and perfect network, which holds both Si atoms of an opened bridge close together. So a high energy here is probably mostly strain, and says little about an amorphous film's siloxane bridges."], "reacting_bonds": {"site_and_mechanism": "with the molecule's Ga brought to an O atom bonded to two Si, and its C to a Si atom bonded to four O, across the bond between those", "bonds_to_form": ["Ga127–O81", "C132–Si69"], "bonds_to_break": ["Ga127–C132", "O81–Si69"]}, "outcome": "One saddle was found on the path.", "values": [{"quantity": "barrier", "definition": "The energy of the saddle less that of the path's start.", "eV": {"r²SCAN+rVV10": 2.98, "HSE06-D3(BJ)": 3.04, "rev-vdW-DF2": 2.85, "RPBE": 3.54, "ωB97M-V on a cluster": 3.01}, "agreement": "The slab's 3 methods with dispersion span 0.19 eV, or 6% of r²SCAN+rVV10's value.", "zero_point_term_to_add_eV": {"r²SCAN+rVV10": 0.05}}, {"quantity": "saddle's energy from the gas", "definition": "The energy of the saddle less that of the reactants apart. It's negative where the saddle lies below the gas's level.", "eV": {"r²SCAN+rVV10": 2.48, "HSE06-D3(BJ)": 2.48, "rev-vdW-DF2": 2.41, "RPBE": 3.82, "ωB97M-V on a cluster": 2.44}, "agreement": "The slab's 3 methods with dispersion agree on the sign, and span 0.07 eV, or 3% of r²SCAN+rVV10's value. RPBE, without dispersion, has the same sign as r²SCAN+rVV10.", "zero_point_term_to_add_eV": {"r²SCAN+rVV10": 0.11}}, {"quantity": "reverse barrier", "definition": "The energy of the saddle less that of the path's end.", "eV": {"r²SCAN+rVV10": 0.24, "HSE06-D3(BJ)": 0.24, "rev-vdW-DF2": 0.23, "RPBE": 0.14, "ωB97M-V on a cluster": 0.25}, "agreement": "The slab's 3 methods with dispersion span 0.01 eV, or 4% of r²SCAN+rVV10's value.", "zero_point_term_to_add_eV": {"r²SCAN+rVV10": -0.02}}, {"quantity": "largest rise", "definition": "Each method's own largest rise from one state to a later one, between the reactants and the products, among the states that it calculated. In r²SCAN+rVV10 it's from the path's start to the saddle.", "eV": {"r²SCAN+rVV10": 2.98, "HSE06-D3(BJ)": 3.04, "rev-vdW-DF2": 2.85, "RPBE": 3.82, "ωB97M-V on a cluster": 3.01}, "agreement": "The slab's 3 methods with dispersion span 0.19 eV, or 6% of r²SCAN+rVV10's value.", "zero_point_term_to_add_eV": {"r²SCAN+rVV10": 0.05}}, {"quantity": "adsorption energy", "definition": "The energy of the path's start less that of the reactants apart. It's negative where the gas binds, before it reacts. Only places near the reacting sites were searched.", "eV": {"r²SCAN+rVV10": -0.5, "HSE06-D3(BJ)": -0.56, "rev-vdW-DF2": -0.44, "RPBE": 0.28, "ωB97M-V on a cluster": -0.58}, "agreement": "The slab's 3 methods with dispersion agree on the sign, and span 0.12 eV, or 24% of r²SCAN+rVV10's value. RPBE, without dispersion, has the opposite sign to r²SCAN+rVV10.", "zero_point_term_to_add_eV": {"r²SCAN+rVV10": 0.06}}, {"quantity": "reaction energy"}], "rate_constants": {"about": "log₁₀ of rates in s⁻¹ over one saddle at one site, by harmonic transition-state theory. Each takes its method's energies, and r²SCAN+rVV10's quantum vibrations of the atoms that the zero-point terms cover, with those under 50 cm⁻¹ raised to that. The spread is that of the methods with dispersion. It isn't the whole error, since tunnelling, other paths, anharmonic motion and the other atoms' entropy are left out. None is given where a barrier is too low for the theory, or from a molecule that the method binds by under 3kT. They haven't been checked against measurements, and aren't rates of growth or etching.", "tables": [{"of": "From the gas over the saddle. It's for a free site and an ideal gas at 1 Torr, and holds while adsorbed molecules mostly desorb again. None is given where they would mostly fill the site. ", "rates": [{"celsius": 100, "log10_per_second": {"r²SCAN+rVV10": -36.4, "HSE06-D3(BJ)": -36.5, "rev-vdW-DF2": -35.4, "RPBE": -54.5, "ωB97M-V on a cluster": -35.8}, "spread_in_decades": 1.1}, {"celsius": 200, "log10_per_second": {"r²SCAN+rVV10": -29.0, "HSE06-D3(BJ)": -29.1, "rev-vdW-DF2": -28.3, "RPBE": -43.3, "ωB97M-V on a cluster": -28.6}, "spread_in_decades": 0.8}, {"celsius": 300, "log10_per_second": {"r²SCAN+rVV10": -24.2, "HSE06-D3(BJ)": -24.3, "rev-vdW-DF2": -23.6, "RPBE": -36.0, "ωB97M-V on a cluster": -23.8}, "spread_in_decades": 0.7}, {"celsius": 400, "log10_per_second": {"r²SCAN+rVV10": -20.8, "HSE06-D3(BJ)": -20.8, "rev-vdW-DF2": -20.3, "RPBE": -30.8, "ωB97M-V on a cluster": -20.5}, "spread_in_decades": 0.5}]}, {"of": "From the path's start over the saddle. The molecule can desorb instead, so this doesn't rank gases by how readily they react. ", "rates": [{"celsius": 100, "log10_per_second": {"r²SCAN+rVV10": -29.7, "HSE06-D3(BJ)": -30.5, "rev-vdW-DF2": -27.9, "RPBE": null, "ωB97M-V on a cluster": -30.2}, "spread_in_decades": 2.6}, {"celsius": 200, "log10_per_second": {"r²SCAN+rVV10": -21.2, "HSE06-D3(BJ)": -21.8, "rev-vdW-DF2": -19.7, "RPBE": null, "ωB97M-V on a cluster": -21.5}, "spread_in_decades": 2.1}, {"celsius": 300, "log10_per_second": {"r²SCAN+rVV10": -15.6, "HSE06-D3(BJ)": -16.1, "rev-vdW-DF2": -14.4, "RPBE": null, "ωB97M-V on a cluster": -15.8}, "spread_in_decades": 1.7}, {"celsius": 400, "log10_per_second": {"r²SCAN+rVV10": -11.6, "HSE06-D3(BJ)": -12.1, "rev-vdW-DF2": -10.6, "RPBE": null, "ωB97M-V on a cluster": -11.9}, "spread_in_decades": 1.5}]}, {"of": "Backwards from the path's end over the saddle. ", "rates": [{"celsius": 100, "log10_per_second": {"r²SCAN+rVV10": 9.3, "HSE06-D3(BJ)": 9.2, "rev-vdW-DF2": 9.4, "RPBE": 10.5, "ωB97M-V on a cluster": 9.1}, "spread_in_decades": 0.3}, {"celsius": 200, "log10_per_second": {"r²SCAN+rVV10": 9.9, "HSE06-D3(BJ)": 9.9, "rev-vdW-DF2": 10.1, "RPBE": 10.9, "ωB97M-V on a cluster": 9.8}, "spread_in_decades": 0.3}, {"celsius": 300, "log10_per_second": {"r²SCAN+rVV10": 10.4, "HSE06-D3(BJ)": 10.3, "rev-vdW-DF2": 10.5, "RPBE": 11.2, "ωB97M-V on a cluster": 10.3}, "spread_in_decades": 0.2}, {"celsius": 400, "log10_per_second": {"r²SCAN+rVV10": 10.7, "HSE06-D3(BJ)": 10.6, "rev-vdW-DF2": 10.7, "RPBE": 11.4, "ωB97M-V on a cluster": 10.6}, "spread_in_decades": 0.1}]}]}, "notes": ["HSE06-D3(BJ)'s exact exchange is on VASP's coarser grid (PRECFOCK = Fast). "], "states": {"about": "All of these are r²SCAN+rVV10's, unless a key names another method. An atom's number is its place in the cell, and a bonded neighbour is any atom within about 1.3 times the sum of the covalent radii, which at a saddle can be a mere contact. Energies count from the surface before the step, with any arriving gas far away. An imaginary wavenumber is from DFT's curvature along a direction that the optimiser's model gave, so its size is roughly a lower limit. A slab's gap and edges are those of the whole thin slab at its k-points, surface states and underside included, so they aren't the material's own. Where a molecule has no bound empty level, its LUMO is a state of its box. The dipole is the whole cell's, and is positive where its positive end is on top. Bader's charges are from VASP's smooth valence density, in basins that critic2 found, and in tests lay up to 0.23 e from those of our DFT code (about 6% of Si's, and 10% of H's). ", "in_order": [{"state": "the surface before the step", "is": "a minimum", "lengths_Å": {"O81–Si69": 1.61}, "bonded_neighbours_Å": {"Si69": "O76 1.60, O125 1.61, O81 1.61, O60 1.62", "O81": "Si69 1.61, Si88 1.61"}, "bader_charges_e": {"Si69": 3.24, "O81": -1.61}, "gap_eV": {"r²SCAN+rVV10": 6.52, "HSE06-D3(BJ)": 7.71}, "band_edges_from_the_vacuum_eV": {"r²SCAN+rVV10": {"highest_filled": -8.78, "lowest_empty": -2.26}, "HSE06-D3(BJ)": {"highest_filled": -9.71, "lowest_empty": -2.0}}, "dipole_e_Å": -0.36}, {"state": "the arriving gas", "is": "a molecule of GaC₃H₉", "lengths_Å": {"Ga127–C132": 1.96}, "bonded_neighbours_Å": {"Ga127": "C128 1.96, C136 1.96, C132 1.96", "C132": "H134 1.09, H135 1.09, H133 1.10, Ga127 1.96"}, "bader_charges_e": {"Ga127": 1.25, "C132": -0.36}, "homo_lumo_gap_eV": {"r²SCAN+rVV10": 5.4, "HSE06-D3(BJ)": 6.14}}, {"state": "the path's start", "is": "a minimum", "energy_eV": -0.5, "lengths_Å": {"Ga127–O81": 2.7, "C132–Si69": 3.62, "Ga127–C132": 1.97, "O81–Si69": 1.62}, "bonded_neighbours_Å": {"Si69": "O76 1.60, O125 1.61, O60 1.62, O81 1.62", "O81": "Si69 1.62, Si88 1.63", "Ga127": "C136 1.96, C128 1.97, C132 1.97", "C132": "H134 1.09, H135 1.09, H133 1.10, Ga127 1.97"}, "bader_charges_e": {"Si69": 3.24, "O81": -1.62, "Ga127": 1.27, "C132": -0.39, "sum over the atoms from the gas": 0.01}, "gap_eV": {"r²SCAN+rVV10": 4.01, "HSE06-D3(BJ)": 4.84}, "dipole_e_Å": -0.46}, {"state": "the saddle", "is": "a saddle", "energy_eV": 2.48, "lengths_Å": {"Ga127–O81": 1.95, "C132–Si69": 1.86, "Ga127–C132": 2.61, "O81–Si69": 2.82}, "angles_deg": {"C132–Ga127–O81": 70, "Si69–O81–Ga127": 106, "Ga127–C132–Si69": 118, "O81–Si69–C132": 66}, "bonded_neighbours_Å": {"Si69": "O125 1.62, O76 1.63, O60 1.63, C132 1.86", "O81": "Si88 1.62, Si67 2.17, Ga127 1.95", "Ga127": "C136 1.94, C128 1.95, O81 1.95", "C132": "H134 1.09, H135 1.10, H133 1.10, Si69 1.86"}, "bader_charges_e": {"Si69": 3.12, "O81": -1.51, "Ga127": 1.39, "C132": -0.71, "sum over the atoms from the gas": 0.12}, "gap_eV": {"r²SCAN+rVV10": 5.63, "HSE06-D3(BJ)": 6.48}, "dipole_e_Å": 0.3, "other_bonds_since_the_reactants": "Si67–O81 formed"}, {"state": "the path's end", "is": "a minimum", "lengths_Å": {"Ga127–O81": 2.03, "C132–Si69": 1.85, "Ga127–C132": 2.7, "O81–Si69": 3.14}, "bonded_neighbours_Å": {"Si69": "O125 1.61, O60 1.62, O76 1.63, C132 1.85", "O81": "Si88 1.68, Si67 1.74, Ga127 2.03", "Ga127": "C128 1.93, C136 1.93, O81 2.03", "C132": "H134 1.09, H135 1.10, H133 1.10, Si69 1.85"}, "bader_charges_e": {"Si69": 3.13, "O81": -1.58, "Ga127": 1.37, "C132": -0.7, "sum over the atoms from the gas": 0.15}, "gap_eV": {"r²SCAN+rVV10": 5.63, "HSE06-D3(BJ)": 6.77}, "dipole_e_Å": 0.47, "other_bonds_since_the_reactants": "Si67–O81 formed"}]}, "structures": {"about": "Positions in Å of the reacting groups and the atoms that hold them, with the vacuum along +z. The slab is periodic in its plane, so two bonded atoms may be printed a cell apart. The minima and saddles are r²SCAN+rVV10's.", "the path's start": "O60 6.78 5.01 11.70; Si67 2.32 6.69 13.30; Si69 6.93 5.09 13.31; O76 7.96 6.25 13.68; O81 5.47 5.38 13.96; Si88 4.19 4.62 13.29; O125 7.44 3.68 13.86; Ga127 5.35 5.69 16.63; C128 4.55 3.90 16.82; H129 5.17 3.12 16.36; H130 3.54 3.83 16.43; H131 4.50 3.68 17.90; C132 7.29 5.89 16.82; H133 7.51 5.89 17.90; H134 7.67 6.84 16.43; H135 7.87 5.08 16.38; C136 4.22 7.30 16.74; H137 3.18 7.12 16.46; H138 4.22 7.63 17.78; H139 4.62 8.12 16.14", "the saddle": "O60 6.25 5.10 12.10; Si67 2.26 6.61 13.19; Si69 6.87 5.09 13.61; O76 8.07 6.19 13.50; O81 4.14 5.75 13.86; Si88 3.61 4.52 12.95; O125 7.37 3.55 13.77; Ga127 3.79 5.89 15.78; C128 2.90 4.28 16.41; H129 3.55 3.41 16.35; H130 2.02 4.09 15.79; H131 2.59 4.42 17.44; C132 6.32 5.36 15.36; H133 5.61 4.58 15.69; H134 6.01 6.38 15.56; H135 7.23 5.18 15.95; C136 4.04 7.64 16.58; H137 3.06 8.12 16.66; H138 4.45 7.52 17.58; H139 4.69 8.27 15.98", "the path's end": "O60 6.17 5.14 12.10; Si67 2.40 6.60 13.15; Si69 6.80 5.09 13.59; O76 8.02 6.17 13.56; O81 3.71 5.66 13.79; Si88 3.35 4.39 12.76; O125 7.33 3.58 13.79; Ga127 3.36 5.70 15.79; C128 2.69 3.97 16.35; H129 3.42 3.18 16.23; H130 1.81 3.73 15.74; H131 2.39 4.03 17.40; C132 5.98 5.41 15.22; H133 5.28 4.60 15.45; H134 5.56 6.42 15.28; H135 6.79 5.35 15.94; C136 3.45 7.47 16.54; H137 2.47 7.95 16.40; H138 3.65 7.40 17.61; H139 4.20 8.09 16.06"}, "run_times": ["search for the step's paths with the learned potential PET-MAD and D3(BJ) (139 atoms): 11,006 s on 16 vCPUs (AMD EPYC).", "first guesses at the step's saddles with the learned potential PET-MAD and D3(BJ) (139 atoms): 710 s on 16 vCPUs (AMD EPYC).", "searches for saddles and their ends with a learned potential, and not DFT, 3 runs (139 atoms): 12 to 900 s each on one shared H100.", "relaxations with a learned potential, and not DFT, 2 runs (139 atoms): 30 to 91 s each on one shared H100.", "checks of the proposed structures with the learned potential PET-MAD and D3(BJ) (139 atoms): 206 s on 8 vCPUs (AMD EPYC).", "search for the lowest product with the learned potential PET-MAD and D3(BJ) (139 atoms): 301 s on 16 vCPUs (Intel Xeon).", "single points of a molecule or a capped cluster in HSE06-D3(BJ), ωB97M-V, r²SCAN+rVV10, in a triple-zeta basis, in PySCF (22 atoms): 261 s on 16 vCPUs (Intel Xeon).", "single points of a molecule or a capped cluster in HSE06-D3(BJ), ωB97M-V, r²SCAN+rVV10, in a triple-zeta basis, in PySCF (13 atoms): 58 s on 8 vCPUs (Intel Xeon).", "single points of a molecule or a capped cluster in HSE06-D3(BJ), ωB97M-V, r²SCAN+rVV10, in a triple-zeta basis, in PySCF, 3 runs (35 atoms): 336 to 395 s each on 32 vCPUs (AMD EPYC)."]}